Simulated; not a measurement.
{"material": "amorphous In₇₉Zn₁₁Al₁₀ oxide", "nominal_atomic_percent": {"Al": 4.09, "In": 32.31, "O": 59.1, "Zn": 4.5}, "how_its_cells_were_made": "The learned potential PET-MAD-S 1.6 cooled 6 melts of about 99 atoms (starting temperature 3100 to 3600 K) at 69 to 230 K/ps, with its pressure corrected to DFT's, to 45% of their starting temperature, and then to 300 K in a few ps. VASP, in r²SCAN+rVV10 without spin, then relaxed each glass's atoms and volume at 0 K. Springs kept the hot anions from pairing. So fast a quench leaves more disorder than a real glass has, and the composition may really crystallise or unmix.", "cell": "Number 2 of 6. One cell's values scatter about the glass's.", "atoms_in_the_cell": {"Al": 4, "In": 32, "O": 58, "Zn": 4}, "structure": {"method": "A learned potential's quench, last relaxed in r²SCAN+rVV10 by our DFT code.", "cubic_cell_side_angstrom": 10.777, "positions_angstrom": {"Al": [[2.88, 8.93, 5.98], [4.46, 4.44, 3.39], [4.93, 7.86, 0.42], [10.76, 6.07, 10.09]], "In": [[2.01, 9.34, 2.78], [9.56, 2.83, 7.76], [6.62, 5.93, 8.45], [0.45, 8.1, 7.5], [7.33, 1.04, 4.56], [5.73, 9.17, 8.5], [3.48, 1.44, 4.21], [6.45, 4.26, 5.82], [8.88, 9.95, 2.81], [5.96, 1.79, 1.7], [8.09, 4.49, 0.15], [1.34, 0.56, 7.8], [3.52, 0.35, 0.06], [1.2, 3.38, 10.07], [3.17, 6.58, 8.94], [5.08, 7.18, 5.71], [4.41, 3.98, 10.75], [8.83, 10.4, 8.14], [9.1, 3.65, 3.69], [2.45, 6.61, 1.38], [3.54, 3.76, 6.97], [1.72, 6.1, 4.66], [6.47, 2.13, 8.98], [8.2, 8.15, 0.11], [9.66, 5.54, 6.51], [10.11, 6.51, 2.47], [9.22, 1.31, 0.42], [8.08, 8.08, 5.45], [1.49, 3.66, 2.18], [4.56, 0.72, 6.95], [5.08, 9.72, 3.25], [6.96, 6.61, 3.0]], "O": [[9.39, 8.85, 6.84], [1.75, 10.25, 0.92], [4.28, 3.35, 4.73], [10.08, 7.31, 0.49], [0.12, 9.86, 8.93], [0.19, 2.21, 1.03], [7.73, 2.59, 0.92], [9.34, 10.04, 0.79], [10.02, 3.55, 5.78], [5.05, 5.42, 6.94], [6.27, 4.16, 9.72], [6.87, 0.07, 2.6], [1.9, 4.61, 6.08], [8.43, 10.13, 4.86], [8.56, 1.6, 9.19], [3.06, 4.45, 9.01], [8.37, 5.18, 2.18], [8.04, 5.91, 5.11], [5.15, 7.28, 9.29], [0.76, 2.5, 8.32], [1.34, 9.78, 6.32], [5.37, 2.72, 7.25], [4.16, 6.12, 0.39], [8.72, 7.88, 3.18], [4.42, 9.37, 6.77], [1.6, 7.31, 10.18], [5.35, 0.6, 4.92], [1.02, 5.16, 0.65], [6.2, 8.26, 4.26], [10.55, 6.32, 8.34], [0.05, 6.96, 5.55], [7.64, 9.3, 9.37], [5.14, 1.78, 10.53], [7.98, 4.36, 7.44], [3.2, 0.56, 8.74], [9.97, 4.31, 9.89], [6.51, 0.32, 7.8], [2.73, 2.86, 0.61], [6.5, 7.72, 1.27], [2.49, 7.68, 7.38], [2.87, 5.11, 2.98], [2.66, 1.73, 6.29], [4.8, 9.49, 10.44], [7.99, 6.31, 9.93], [6.69, 7.63, 7.04], [1.2, 7.39, 2.84], [5.2, 3.74, 1.97], [9.97, 0.89, 6.84], [5.53, 5.62, 4.13], [4.17, 0.7, 2.24], [7.24, 3.06, 4.4], [0.16, 10.13, 3.51], [3.21, 7.53, 4.9], [3.86, 8.33, 1.93], [3.15, 10.03, 4.37], [9.21, 1.58, 3.23], [1.57, 2.21, 3.7], [0.09, 4.76, 3.39]], "Zn": [[0.61, 9.1, 10.63], [10.38, 10.29, 5.44], [0.3, 1.1, 2.7], [1.08, 2.96, 5.5]]}}, "density": {"method": "The volume that VASP's r²SCAN+rVV10 gave after the learned potential's quench.", "known_error": "It was 4% from the measured density (root mean square) in 45 oxide glasses and dense films.", "g_per_cm3": 6.6}, "thermal_conductivity": {"method": "Calculated by the harmonic theory of Allen and Feldman, in r²SCAN+rVV10 without spin, by our plane-wave PAW DFT code. That relaxed the cell's atoms again at its volume, to 0.003 eV/Å, and found its force constants by perturbation theory, at 500 eV and Γ. They were interpolated to 4×4×4 wavevectors, with the long-ranged forces of the Born charges. A mode's diffusivity sums its couplings to the others by the heat flux, and we gave that sum's delta function a Gaussian's standard deviation of 1.1 meV, which is four spacings of the lower half of the modes. The modes have Bose–Einstein statistics, and the structure is frozen at every temperature. Anharmonicity, the long free paths of sound waves, any electrons' heat and a film's interfaces are left out.", "known_error": "It usually reads low, and it failed its check on films. For about 55 bulk oxide glasses at room temperature, it gave a median 0.8 of the measured value, and 0.65 to 1.1 for eight in ten. About a quarter of those were measured as diffusivities, which we multiplied by our own heat capacities. For 19 oxide and nitride films the median was 0.8 too, but that range was 0.5 to 1.6, and it predicted the changes between one laboratory's films no better than assuming none. In–Zn and In–Ga–Zn oxides read 0.45 to 0.75, and no oxide of Hf or Zr could be checked. Other temperatures are nearly unchecked, and the cold values can be much lower still, as Si₃N₄'s was at 100 K.", "cautions": ["Some of these results are doubtful; see the notes after them."], "at_300_k_w_per_m_k": 0.791, "along_x_y_and_z_at_300_k_w_per_m_k": [0.816, 0.785, 0.771], "by_temperature_w_per_m_k": {"100 K": 0.449, "150 K": 0.587, "200 K": 0.682, "250 K": 0.747, "300 K": 0.791, "400 K": 0.843, "500 K": 0.871, "600 K": 0.888}, "notes_on_the_results": {"cautions": ["In this cell, some interpolated modes away from Γ are imaginary, and are left out.", "In this cell, halving or doubling the Gaussian changes the value at 100 K by 12%."]}}, "dielectric_response": {"method": "Perturbation theory in r²SCAN+rVV10 by our DFT code, on a shifted 2×2×2 mesh, with the ions' part from the harmonic modes at Γ. One soft mode can dominate that part in a cell.", "known_error": "These weren't themselves checked against measurements. In 356 oxide cells both constants were a median 2% above those of a method in VASP, whose static constant erred by about 25% against measured oxides. That one was 1.6 to 1.8 times too high for five of nine films with much La or Zr, and only 0.4 to 0.6 of the four highest measured constants, those of Nb₂O₅, SrTa₂O₆, LaLuO₃ and a bismuth borate.", "electronic_dielectric_constant": 4.42, "static_dielectric_constant": 16.1, "mean_born_charges_e": {"Al": 2.88, "In": 3.26, "O": -2.15, "Zn": 2.19}}, "notes_on_the_results": {"remarks": ["1 of the 6 melts showed Bragg peaks at first, and ended amorphous only when cooled again, faster."]}, "run_times": ["r²SCAN+rVV10 relaxation, perturbation theory with a field and Allen–Feldman sums in our DFT code (98 atoms): 691 s on 16 vCPUs (AMD EPYC)."]}